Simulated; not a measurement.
{"formula": "SrCa3Se4", "space_group": "P4/mmm", "property": "band gap under pressure", "method": {"name": "r²SCAN+rVV10, from cells of slightly less and more volume with the shape and atoms relaxed, at 0 K", "program": "dft", "known_error": "In our tests of r²SCAN on nine mostly stiff crystals without moments, the gap's dE/d ln V was on average 1.0 eV from the measured one and its dE/dP 7 meV per GPa, though a soft crystal's error per GPa can be many times that."}, "notes": ["The remaining notes are on the crystal's structure and ground state.", "The gap in r²SCAN+rVV10 is typically 20 to 30% too narrow, by our tests."], "caution": "The crystal's structure or ground state is in some doubt; see the notes after the results.", "structure": {"cell": {"a": 4.247, "c": 11.979}, "sites": [["Sr", "1a", 0, 0, 0], ["Ca", "1b", 0, 0, 0.5], ["Ca", "2h", 0.5, 0.5, 0.2536], ["Se", "1c", 0.5, 0.5, 0], ["Se", "1d", 0.5, 0.5, 0.5], ["Se", "2g", 0, 0, 0.256]], "relaxed_in": "r²SCAN+rVV10", "starting_structure": "a calculated one from the Open Quantum Materials Database"}, "values": {"gap_slope_with_pressure_meV_per_GPa": -45.6, "gap_slope_with_log_volume_eV": 2.36, "least_direct_gap_slope_with_log_volume_eV": 2.36, "hydrostatic_bulk_modulus_GPa": 51.7}, "ground_state": {"method": "r²SCAN+rVV10", "program": "dft", "energy_above_hull_meV_per_atom": 18, "band_gap_eV": 2.48, "magnetic_order": "none"}, "notes_on_the_results": {"notes": ["With 2% less and more volume (steps of 0.02 in ln V), and the shape and atoms relaxed, the pressure changes by +1.08 and −0.99 GPa, which is a bulk modulus of 51.7 GPa. Each 1% of volume changes a by 0.33% and c by 0.33%.", "The r²SCAN+rVV10 gap changes by −49 meV when squeezed and by +46 meV when stretched, so dE/d ln V is 2.36 eV and dE/dP is −45.6 meV per GPa.", "The gap stays direct, so the least direct gap has nearly the same slope.", "The remaining notes are on the crystal's structure and ground state.", "Another structure of this formula, one from Alexandria in space group Cmmm, lies 6 meV per atom below the crystal."]}, "run_times": {"this_property": ["r²SCAN+rVV10 relaxation in a fixed cell, 5 runs (8 atoms, 196 k-points): from 5 s (1 step) to 11 s (3 steps) on 16 vCPUs (Intel Xeon), summing to 41 s.", "r²SCAN+rVV10 single point with band energies, 3 runs (8 atoms, 50 k-points, bands at 30 k-points): 11 to 15 s each on 4 vCPUs (Intel Xeon), summing to 37 s.", "Together these used 13 vCPU-minutes."]}}